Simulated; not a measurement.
{"formula": "La2O2Te", "space_group": "I4/mmm", "property": "electric field gradients and quadrupole couplings", "method": {"name": "r²SCAN", "program": "dft", "known_error": "In our tests on 74 crystals, 83 quadrupole couplings of various elements lay typically 10% from the measured ones, and within 25% four times in five, though small ones can be far off."}, "notes": ["The gradients are for atoms at rest. Vzz is the tensor's principal value of largest size. A coupling is the size of eQVzz/h, for the isotope's tabulated quadrupole moment Q (Stone, IAEA, INDC(NDS)-0833, 2021).", "Spin–orbit coupling is left out, which can move the gradients at and beside Te. In our tests it moved some heavy elements' by next to nothing, and Bi's in Bi₂Se₃ by over half.", "The remaining notes are on the crystal's structure and ground state.", "The gap in r²SCAN is typically 20 to 30% too narrow, by our tests.", "With spin–orbit coupling a gap in r²SCAN is usually too narrow, so it needn't be nearer the real one than the gap without."], "values": {"sites": {"La": {"Vzz_1e21_V_per_m2": 10.0, "asymmetry": 0.0, "Vzz_axis": "along c", "isotope": "139La", "quadrupole_coupling_size_MHz": 49.9, "highest_NQR_line_MHz": 10.7}, "O": {"Vzz_1e21_V_per_m2": 0.55, "asymmetry": 0.0, "isotope": "17O", "quadrupole_coupling_size_MHz": 0.337, "highest_NQR_line_MHz": 0.101}, "Te": {"Vzz_1e21_V_per_m2": -0.111, "asymmetry": 0.0}}}, "structure": {"cell": {"a": 4.131, "c": 13.159}, "sites": [["La", "4e", 0, 0, 0.3409], ["O", "4d", 0, 0.5, 0.25], ["Te", "2a", 0, 0, 0]], "relaxed_in": "r²SCAN", "starting_structure": "a measured one from the Crystallography Open Database"}, "ground_state": {"method": "r²SCAN", "program": "dft", "energy_above_hull_meV_per_atom": 0, "magnetic_order": "none"}, "run_times": {"this_property": ["r²SCAN single point with electric field gradients (5 atoms, 400 k-points): 5 s on 4 vCPUs (AMD EPYC)."]}}